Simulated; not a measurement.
{"material": "amorphous SiO₂/largely crystalline HfO₂ with an oxide layer of 50% Hg and 50% Ta", "family": "dipole layers between amorphous silica and largely crystalline hafnia", "design": {"dopant": "Hg", "codopant": "Ta", "share": 50}, "added_cations_1e14_per_cm2": {"Hg": 3.63, "Ta": 3.63}, "method": "Learned potentials made this structure. NEP89 quenched the two films, and PET-MAD relaxed them, and then, with every mass set to 25 u, melted the middle of the stack at 5000 K, held it at 3200 K for 4.5 ps, cooled it to 1400 K in 9 ps and then to 100 K, and relaxed it. r²SCAN at 500 eV (PAW, Γ point, dipole correction) then relaxed it for up to 12 steps, towards 0.12 eV/Å. Atoms tagged 0 stayed where the potentials put them, and those tagged 2 moved as one body. The undoped stacks' and crystalline oxides' values were calculated beforehand in the DFT code, with the same PAW files. A threshold shift is the vacuum step of a blank, which is the same stack with a layer of HfO₂, less this stack's.", "check_against_measurements": "This method missed its check: for six elements, differences between mean shifts were 0.32 V off, where 0.25 was allowed and predicting no change gives 0.44. That supports a large change's direction, and not its size. The other quantities are unchecked. No measured shift was compared for Hg.", "limits": "There is no silicon channel, gate metal or fixed charge, and the layer was put at the interface by hand. The potentials have no explicit long-range electrostatics. PET-MAD's energies favour large dipoles more than r²SCAN's do, so it probably exaggerates differences between layers. The slab's free faces can set its gap. The melt's height is fixed by an assumed volume for each oxide, which the added thickness mostly repeats.", "note": "This is one small glass. Its step scatters from glass to glass by 0.6 to 1.2 V, depending on the layer, so only the mean of many is a prediction. A state's shares are as the DFT code divides it among the atoms, and another division would give other shares.", "zero_of_the_shifts": "The blank only adds HfO₂ to HfO₂, which should shift nothing, yet its vacuum step lies 0.26 ± 0.05 V from that of the stack with no layer, for an unknown cause. So the zero of these shifts is unsure by about that much, and those from the blank were mostly more negative than the measured ones.", "r2SCAN": {"vacuum_step_hafnia_less_silica_eV": -2.101, "slab_gap_eV": 3.218, "highest_filled_state_shares": {"O": 0.74, "Si": 0.02, "Hf": 0.02, "Ta": 0.0, "Hg": 0.21}, "lowest_empty_state_shares": {"O": 0.45, "Si": 0.03, "Hf": 0.02, "Ta": 0.14, "Hg": 0.37}, "threshold_shift_V": 0.174, "largest_force_left_eV_per_angstrom": 0.114, "dopants": {"Hg": {"effective_coordination_number": 2.35, "oxygen_bond_angstrom": 2.075, "share_of_its_oxygens_on_Si": 0.6, "share_of_its_oxygens_on_Hf": 0.4}, "Ta": {"effective_coordination_number": 5.34, "oxygen_bond_angstrom": 1.965, "share_of_its_oxygens_on_Si": 0.05, "share_of_its_oxygens_on_Hf": 0.8}}, "Si_O_Si_bridges": 44, "oxygens_on_one_Si": 8, "O_O_bonds": 0}, "structure_from_the_learned_potentials": {"cell_angstrom": [10.5, 10.5, 29.0], "elements": "O O O O Si O O Si Si Si O O Si O O O O Si Si O O O O O Si Si O Si O O O O O Si Si Si O Si Si Si Si O O O O O O Si O O O O O O O O O O Si Si Si O O Si O O Si O O O Si O O O O O Hf O O Hf O O O O Hf O O O O O O O Hf O Hf O Hf O O Hf O O Hf Hf Hf Hf O Hf Hf O O Hf O O Hf O O O O O O Hf Hf O Hf O O O O O Hf Hf Hf O O Hf O Hf O O Hf O O O Ta Ta O Hg Ta O O Hg O O Hg O O O O O Hg O Ta O O O", "tags": "1011010000011000100100010110010101111111100011011001010111101110100100012111122221221221111122111222111211122112121221212111211212122222122112221111111111111111111111", "positions_angstrom": [[2.617, 6.786, 10.158], [8.428, 9.501, 7.412], [1.263, 2.622, 9.557], [9.374, 5.035, 12.727], [6.46, 1.243, 5.935], [7.664, 6.895, 12.011], [7.334, 5.438, 5.652], [0.918, 10.482, 6.45], [5.293, 10.36, 8.18], [8.407, 6.592, 6.111], [3.147, 2.494, 6.018], [0.916, 3.58, 12.177], [7.552, 8.396, 11.368], [2.041, 4.934, 5.989], [6.105, 4.55, 7.902], [6.341, 0.931, 7.528], [5.04, 10.275, 9.75], [0.314, 2.493, 8.262], [7.405, 8.448, 8.107], [1.617, 10.154, 10.302], [0.814, 1.424, 7.172], [8.409, 8.034, 5.28], [5.873, 8.886, 7.719], [4.914, 5.426, 9.947], [0.693, 5.272, 6.856], [5.06, 10.112, 11.359], [5.489, 1.101, 11.869], [3.574, 0.929, 6.064], [9.287, 2.164, 8.655], [5.242, 2.766, 9.738], [3.861, 0.274, 7.539], [3.587, 9.813, 11.944], [2.281, 0.068, 5.552], [0.525, 9.519, 9.268], [2.86, 6.314, 13.591], [0.365, 5.113, 12.139], [2.928, 4.23, 10.817], [1.092, 6.628, 9.623], [8.999, 1.242, 9.974], [8.234, 6.073, 13.283], [2.231, 0.178, 11.713], [7.872, 6.982, 7.603], [10.147, 10.115, 5.501], [5.003, 0.852, 5.266], [6.074, 8.959, 11.805], [0.286, 8.004, 9.757], [0.218, 3.897, 7.521], [6.243, 2.162, 10.878], [2.668, 1.736, 11.547], [9.927, 5.966, 6.085], [1.153, 6.205, 8.084], [3.912, 6.164, 12.35], [7.592, 0.254, 5.275], [1.338, 6.093, 12.994], [3.555, 4.084, 8.029], [7.396, 1.275, 10.162], [2.942, 7.815, 14.196], [6.808, 3.324, 11.859], [1.891, 3.017, 10.982], [6.264, 4.364, 6.27], [3.609, 5.704, 10.838], [9.677, 10.343, 9.524], [0.324, 5.562, 10.58], [4.898, 4.13, 8.943], [9.717, 1.76, 11.319], [6.743, 2.852, 5.821], [3.355, 4.049, 6.404], [3.221, 5.2, 14.687], [0.94, 9.397, 7.654], [4.732, 4.597, 5.715], [8.635, 9.6, 5.803], [7.556, 8.406, 9.733], [4.512, 9.475, 21.919], [8.535, 0.934, 20.138], [8.709, 9.336, 11.989], [3.124, 0.499, 20.001], [4.834, 1.08, 16.502], [7.281, 0.729, 23.679], [1.983, 9.474, 21.713], [0.741, 2.476, 23.301], [7.281, 7.731, 23.69], [2.614, 5.081, 17.548], [7.281, 4.224, 23.685], [4.838, 4.23, 23.727], [4.873, 9.8, 19.647], [4.838, 7.724, 23.73], [4.516, 2.478, 21.914], [8.727, 7.669, 20.122], [5.819, 3.555, 19.616], [8.247, 4.148, 20.006], [3.128, 4.229, 20.134], [3.318, 8.083, 19.99], [5.986, 2.476, 23.308], [9.76, 9.475, 21.922], [4.024, 4.455, 16.319], [4.702, 2.802, 15.282], [2.791, 2.436, 19.335], [4.839, 0.728, 23.73], [7.232, 5.984, 21.73], [5.985, 9.475, 23.311], [0.94, 7.311, 19.262], [3.784, 2.507, 17.618], [9.574, 6.312, 18.768], [0.736, 5.976, 23.304], [1.563, 9.201, 19.556], [2.571, 5.969, 19.27], [6.561, 1.929, 17.627], [3.398, 7.726, 22.199], [5.98, 5.977, 23.311], [8.258, 2.564, 14.978], [10.182, 9.676, 19.106], [8.645, 7.728, 22.212], [0.795, 3.04, 15.962], [7.231, 9.477, 21.726], [6.421, 5.42, 19.824], [4.515, 5.978, 21.911], [10.093, 4.23, 23.732], [9.423, 7.551, 17.213], [2.034, 7.729, 23.677], [1.034, 2.254, 18.65], [9.761, 5.979, 21.918], [7.798, 6.196, 16.044], [8.088, 9.53, 19.519], [8.916, 6.979, 14.461], [3.401, 4.227, 22.196], [3.58, 7.661, 16.817], [1.707, 9.495, 17.546], [1.988, 2.478, 21.713], [6.805, 7.878, 16.215], [2.034, 4.223, 23.67], [10.112, 9.4, 17.034], [3.403, 0.726, 22.196], [8.649, 4.228, 22.211], [10.094, 0.727, 23.73], [9.764, 2.48, 21.918], [0.74, 9.474, 23.303], [7.405, 6.149, 18.3], [8.651, 0.727, 22.208], [2.034, 0.724, 23.667], [8.898, 2.419, 17.876], [5.456, 7.465, 17.523], [1.985, 5.982, 21.717], [10.092, 7.724, 23.734], [7.236, 2.482, 21.724], [2.615, 8.873, 15.756], [7.981, 1.252, 16.312], [4.716, 6.141, 19.044], [5.8, 3.275, 13.645], [10.464, 3.496, 17.572], [6.474, 0.53, 15.483], [1.297, 0.139, 13.056], [8.902, 2.249, 13.076], [3.386, 0.035, 15.429], [0.728, 8.804, 15.336], [1.136, 1.622, 14.508], [8.152, 10.098, 17.614], [9.315, 4.992, 17.026], [9.633, 0.388, 15.751], [5.633, 5.557, 16.532], [6.278, 8.438, 19.242], [9.974, 8.962, 13.559], [4.694, 9.928, 17.718], [7.315, 2.372, 19.44], [0.474, 4.829, 18.962], [7.188, 5.293, 14.25], [6.09, 0.778, 19.873]]}, "structure_after_r2SCAN": {"cell_angstrom": [10.5, 10.5, 29.0], "elements": "O O O O Si O O Si Si Si O O Si O O O O Si Si O O O O O Si Si O Si O O O O O Si Si Si O Si Si Si Si O O O O O O Si O O O O O O O O O O Si Si Si O O Si O O Si O O O Si O O O O O Hf O O Hf O O O O Hf O O O O O O O Hf O Hf O Hf O O Hf O O Hf Hf Hf Hf O Hf Hf O O Hf O O Hf O O O O O O Hf Hf O Hf O O O O O Hf Hf Hf O O Hf O Hf O O Hf O O O Ta Ta O Hg Ta O O Hg O O Hg O O O O O Hg O Ta O O O", "tags": "1011010000011000100100010110010101111111100011011001010111101110100100012111122221221221111122111222111211122112121221212111211212122222122112221111111111111111111111", "positions_angstrom": [[2.548, 6.714, 10.2], [8.428, 9.501, 7.412], [1.254, 2.585, 9.561], [9.232, 4.947, 12.642], [6.46, 1.243, 5.935], [7.551, 6.802, 11.874], [7.334, 5.438, 5.652], [0.918, 10.482, 6.45], [5.293, 10.36, 8.18], [8.407, 6.592, 6.111], [3.147, 2.494, 6.018], [0.844, 3.565, 12.146], [7.45, 8.336, 11.328], [2.041, 4.934, 5.989], [6.105, 4.55, 7.902], [6.341, 0.931, 7.528], [4.999, 10.257, 9.74], [0.314, 2.493, 8.262], [7.405, 8.448, 8.107], [1.628, 10.132, 10.233], [0.814, 1.424, 7.172], [8.409, 8.034, 5.28], [5.873, 8.886, 7.719], [4.881, 5.402, 9.974], [0.693, 5.272, 6.856], [4.998, 10.065, 11.341], [5.459, 1.048, 11.835], [3.574, 0.929, 6.064], [9.287, 2.164, 8.655], [5.215, 2.735, 9.699], [3.861, 0.274, 7.539], [3.533, 9.769, 11.937], [2.281, 0.068, 5.552], [0.508, 9.494, 9.247], [2.666, 6.188, 13.544], [0.222, 5.062, 12.061], [2.919, 4.148, 10.828], [1.039, 6.595, 9.622], [8.976, 1.215, 9.942], [8.035, 5.941, 13.148], [2.168, 0.106, 11.681], [7.872, 6.982, 7.603], [10.147, 10.115, 5.501], [5.003, 0.852, 5.266], [5.982, 8.885, 11.78], [0.258, 7.986, 9.762], [0.218, 3.897, 7.521], [6.206, 2.109, 10.83], [2.572, 1.681, 11.615], [9.927, 5.966, 6.085], [1.153, 6.205, 8.084], [3.806, 6.071, 12.384], [7.592, 0.254, 5.275], [1.157, 6.106, 12.891], [3.555, 4.084, 8.029], [7.372, 1.228, 10.128], [2.799, 7.647, 14.236], [6.736, 3.27, 11.828], [1.847, 2.97, 10.999], [6.264, 4.364, 6.27], [3.558, 5.637, 10.853], [9.662, 10.316, 9.521], [0.212, 5.508, 10.503], [4.898, 4.13, 8.943], [9.673, 1.736, 11.298], [6.743, 2.852, 5.821], [3.355, 4.049, 6.404], [2.863, 4.972, 14.567], [0.94, 9.397, 7.654], [4.732, 4.597, 5.715], [8.635, 9.6, 5.803], [7.522, 8.408, 9.715], [4.095, 9.221, 21.698], [8.142, 0.688, 19.922], [8.595, 9.27, 11.967], [2.729, 0.27, 19.783], [4.49, 0.819, 16.24], [6.864, 0.475, 23.458], [1.566, 9.219, 21.492], [0.324, 2.221, 23.08], [6.863, 7.477, 23.47], [2.16, 4.619, 17.376], [6.863, 3.97, 23.464], [4.42, 3.975, 23.507], [4.414, 9.523, 19.378], [4.42, 7.469, 23.509], [4.099, 2.223, 21.693], [8.284, 7.423, 19.911], [5.422, 3.264, 19.381], [7.842, 3.893, 19.79], [2.708, 3.99, 19.925], [2.899, 7.834, 19.785], [5.568, 2.222, 23.087], [9.342, 9.221, 21.701], [3.649, 4.131, 16.148], [4.341, 2.541, 15.053], [2.407, 2.21, 19.099], [4.421, 0.474, 23.509], [6.814, 5.73, 21.509], [5.567, 9.221, 23.09], [0.53, 7.059, 19.02], [3.448, 2.182, 17.414], [9.157, 6.066, 18.588], [0.318, 5.722, 23.083], [1.108, 8.947, 19.403], [2.169, 5.715, 18.988], [6.199, 1.671, 17.4], [2.98, 7.472, 21.978], [5.563, 5.722, 23.09], [7.929, 2.393, 14.844], [9.734, 9.403, 18.933], [8.227, 7.473, 21.992], [0.443, 2.84, 15.764], [6.813, 9.223, 21.505], [6.006, 5.133, 19.614], [4.097, 5.724, 21.69], [9.676, 3.975, 23.511], [8.983, 7.327, 17.046], [1.617, 7.475, 23.456], [0.65, 2.011, 18.425], [9.343, 5.725, 21.697], [7.439, 6.016, 15.864], [7.614, 9.288, 19.296], [8.624, 6.843, 14.374], [2.983, 3.973, 21.975], [3.041, 7.285, 16.884], [1.31, 9.343, 17.445], [1.57, 2.224, 21.492], [6.332, 7.625, 16.018], [1.617, 3.969, 23.449], [9.727, 9.156, 16.872], [2.985, 0.472, 21.975], [8.231, 3.974, 21.99], [9.676, 0.473, 23.51], [9.346, 2.225, 21.697], [0.322, 9.219, 23.082], [6.973, 5.892, 18.099], [8.234, 0.473, 21.987], [1.616, 0.47, 23.446], [8.529, 2.195, 17.689], [5.022, 7.158, 17.344], [1.567, 5.728, 21.496], [9.674, 7.47, 23.514], [6.819, 2.228, 21.503], [2.307, 8.665, 15.77], [7.637, 1.018, 16.101], [4.297, 5.816, 18.839], [5.562, 3.171, 13.536], [10.102, 3.28, 17.37], [6.149, 0.301, 15.238], [1.153, -0.038, 12.948], [8.738, 2.136, 13.005], [2.97, -0.147, 15.28], [0.468, 8.519, 15.256], [0.895, 1.424, 14.368], [7.758, 9.864, 17.403], [8.934, 4.771, 16.845], [9.291, 0.14, 15.569], [5.235, 5.256, 16.335], [5.824, 8.149, 19.043], [9.85, 8.778, 13.463], [4.275, 9.58, 17.422], [6.944, 2.106, 19.197], [0.048, 4.584, 18.793], [6.937, 5.141, 14.041], [5.739, 0.421, 19.577]]}, "run_times": ["melt and quench of 2 cells with the learned potential PET-MAD, 64 runs (166 atoms): 2,967 to 5,848 s each on 4 vCPUs (AMD EPYC, Intel Xeon).", "r²SCAN relaxation, 120 runs (166 atoms): 178 to 1,209 s each on 16 vCPUs (AMD EPYC, Intel Xeon).", "HSE06 single point, 3 runs (166 atoms): 631 to 930 s each on 16 vCPUs (AMD EPYC, Intel Xeon)."]}